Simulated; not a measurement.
{"formula": "Ti5Ru4Au", "space_group": "P4/mmm", "property": "Bader charges", "method": {"name": "r²SCAN, with Bader's analysis of the density", "program": "our DFT code", "known_error": "In our tests on over 100 crystals, our DFT code's and VASP's mean charges of an element differed by 0.01 e in the median, and by about 0.3 e at most, in perchlorates, where our DFT code's match a calculation with all the electrons."}, "notes": ["Sites are numbered by element in the order of the structure's list, and are given only where an element's atoms differ by 0.05 e or more.", "A Bader charge is not an oxidation state: in a salt it's usually smaller, and in an alloy it also counts how the atoms share the space.", "Our own script averages the atoms' charges, and gives any maximum of the density on a bond between two like atoms of a non-metal or metalloid to those atoms.", "Electrons between the atoms, as in an electride, count as an atom's unless the density has a maximum there.", "The values leave out spin–orbit coupling."], "structure": {"cell": {"a": 3.058, "c": 16.003}, "sites": [["Ti", "1a", 0, 0, 0], ["Ti", "2g", 0, 0, 0.1919], ["Ti", "2g", 0, 0, 0.3839], ["Ru", "2h", 0.5, 0.5, 0.0959], ["Ru", "2h", 0.5, 0.5, 0.2888], ["Au", "1d", 0.5, 0.5, 0.5]], "relaxed_in": "r²SCAN", "starting_structure": "a calculated one from the Alexandria database"}, "values": {"mean_charges_e": {"Ti": 1.44, "Ru": -1.48, "Au": -1.27}, "charges_of_unlike_sites_e": {"Ru1": -1.45, "Ru2": -1.51}, "mean_basin_volumes_Å3": {"Ti": 9.4, "Ru": 19.9, "Au": 22.8}}, "ground_state": {"method": "r²SCAN", "program": "our DFT code", "energy_above_hull_meV_per_atom": 47, "magnetic_order": "none"}, "run_times": {"this_property": ["Our DFT code, r²SCAN single point with Bader charges (10 atoms, 576 k-points): 27 s on 4 vCPUs (AMD EPYC)."]}}